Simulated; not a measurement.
{"formula": "La8SiBi3Te4", "space_group": "R-3m", "property": "relaxed structure and formation energy", "method": {"name": "r²SCAN+rVV10", "program": "dft"}, "notes": ["The values with spin–orbit coupling rest on a further run, with no atom moved. All the others leave it out.", "The hull is built from a list of measured and predicted phases of these elements, in the same method. Most of those were relaxed by a learned potential and then loosely by DFT, which in a few left the potential's cell as it was.", "Without spin–orbit coupling, which lowers free atoms of Tl, Pb, Bi and Po, the cohesive energy is too high.", "The states at the Fermi level are averaged over about 0.1 eV.", "A label such as La1 counts that element's sites, in the structure's order.", "The formation energy is relative to double hcp La, diamond Si, rhombohedral Bi and trigonal Te.", "Our list of phases has no other structure of this formula, so none was compared."], "structure": {"cell": {"a": 9.211, "c": 22.508}, "sites": [["La", "6c", 0, 0, 0.2509], ["La", "18h", 0.1593, 0.8407, 0.079], ["Si", "3a", 0, 0, 0], ["Bi", "9e", 0.5, 0, 0], ["Te", "3b", 0, 0, 0.5], ["Te", "9d", 0.5, 0, 0.5]], "relaxed_in": "r²SCAN+rVV10", "before_relaxation": {"source": "a guess, made by putting other elements into a known structure and scaling its cell", "space_group": "R-3m", "cell": {"a": 9.17, "c": 22.997}, "sites": [["La", "6c", 0, 0, 0.2586], ["La", "18h", 0.166, 0.834, 0.0749], ["Si", "3a", 0, 0, 0], ["Bi", "9e", 0.5, 0, 0], ["Te", "3b", 0, 0, 0.5], ["Te", "9d", 0.5, 0, 0.5]]}}, "values": {"formation_energy_eV_per_atom": -1.545, "energy_above_hull_meV_per_atom": 14, "cohesive_energy_eV_per_atom": 5.06, "band_gap_eV": 0.0, "states_at_fermi_level_per_eV_per_atom": 0.44, "unenhanced_sommerfeld_coefficient_mJ_per_K2_per_mol_of_atoms": 1.05, "density_g_per_cm3": 6.86, "volume_Å3_per_atom": 34.45, "magnetic_order": "none", "formation_energy_with_spin_orbit_eV_per_atom": -1.537, "band_gap_with_spin_orbit_eV": 0.0, "states_at_fermi_level_with_spin_orbit_per_eV_per_atom": 0.45, "dimensions_of_bonding": 3, "is_polar": false, "nearest_neighbours_Å": {"La–Si": 3.1, "La–Bi": 3.24, "La–Te": 3.27}, "neighbours": {"La1": "3 Bi at 3.24 Å and 3 Te at 3.27 Å", "La2": "1 Si at 3.10 Å, 2 Bi at 3.25 Å and 3 Te (2 at 3.27 and 1 at 3.41 Å)", "Si": "6 La at 3.10 Å [octahedron]", "Bi": "6 La (2 at 3.24 and 4 at 3.25 Å) [octahedron, angles 85 to 95°]", "Te1": "6 La at 3.41 Å [TeLa₆ octahedron]", "Te2": "6 La at 3.27 Å [TeLa₆ octahedron, angles 85 to 95°]"}, "lowest_mixture_of_other_formulas": [{"formula": "La4Bi3Te", "space_group": "I4/mmm", "share_of_atoms": 0.5, "formation_energy_eV_per_atom": -1.465, "structure_is_from": "Alexandria"}, {"formula": "La3SiTe2", "space_group": "Fddd", "share_of_atoms": 0.25, "formation_energy_eV_per_atom": -1.576, "structure_is_from": "Alexandria"}, {"formula": "La6SiTe5", "space_group": "C2/m", "share_of_atoms": 0.25, "formation_energy_eV_per_atom": -1.728, "structure_is_from": "Alexandria"}], "energy_above_that_mixture_meV_per_atom": 14}, "notes_on_the_results": {"notes": ["DFT reaches this structure both by itself and after a learned potential has taken the relaxation's first steps. No distortion of lower symmetry was looked for, except any that an order of spins or orbitals brings, so the crystal may be unstable against one.", "Through its 3 Te, each La shares edges with 3 La, and corners with 9 La (La–Te–La 85 to 180°). That count leaves out Si and Bi.", "No lower state came from starting with parallel spins. The first, coarse run had moments, which died in the relaxation."], "on_the_method": {"known_error": "On compounds with a large volume per atom in our tests, it missed measured formation enthalpies by 0.06 eV per atom and volumes by 1.7% on average. Its competing phases and elements may have used any of our builds. Put on one zero, their energies agreed within 0.13 meV per atom in nine of ten, but about one magnetic run in fifty ended in another state."}}, "run_times": {"relaxation_and_ground_state": ["The learned potential PET-MAD, first guess at the structure, which DFT may not use (16 atoms): 9 s on 4 vCPUs (AMD EPYC).", "r²SCAN+rVV10 single point, 3 runs (16 atoms): from 28 s (4×4×4 k-mesh, light settings) to 56 s (16 k-points, spin-polarised) on 4 vCPUs (Intel Xeon), summing to 2.3 min.", "r²SCAN+rVV10 single point, 3 runs (16 atoms): from 8 s (4×4×4 k-mesh, spin-polarised, light settings) to 26 s (432 k-points) on 16 vCPUs, summing to 59 s.", "r²SCAN+rVV10 relaxation, 4 runs (16 atoms, spin-polarised): from 14 s (3×3×3 k-mesh, 5 steps) to 31 s (4×4×4 k-mesh, 4 steps) on 16 vCPUs, summing to 79 s.", "r²SCAN+rVV10 single point with band energies (16 atoms, 108 k-points, bands at 60 k-points): 34 s on 16 vCPUs (Intel Xeon).", "r²SCAN+rVV10 single point with density of states (16 atoms, 50 k-points, 400-point k-mesh for the density of states): 26 s on 16 vCPUs (Intel Xeon).", "r²SCAN+rVV10+SOC single point with density of states (16 atoms, 50 k-points, 400-point k-mesh for the density of states): 61 s on 16 vCPUs (AMD EPYC).", "Together these used 79 vCPU-minutes."]}}